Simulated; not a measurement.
{"formula": "CsAlGeSe3", "space_group": "Cmcm", "property": "effective masses", "method": {"name": "r²SCAN+rVV10 without spin–orbit coupling or phonons, as the bare bands' conductivity masses, averaged over each edge's carriers at 300 K", "program": "The DFT code and BoltzTraP2 26.3.1", "known_error": "In our tests against HSE06 with spin–orbit coupling, r²SCAN's mean masses were 8% off for the electrons of 12 semiconductors and 13% off for the holes of nine, which were mostly too light."}, "notes": ["A carrier's mass is the harmonic mean over directions.", "The distance to the next band is the least at one k-point, among the states within 0.1 eV of the edge.", "Coordinates of k are in the reciprocal axes of the conventional cell."], "caution": "The crystal's structure or ground state is in some doubt; see the notes after the results.", "values": {"electron_mass_mₑ": 0.21, "electron_masses_by_direction_mₑ": {"along c": 0.071, "along a": 1.9, "along b": 39}, "electron_density_of_states_mass_mₑ": 1.1, "effective_density_of_conduction_states_at_300_K_per_cm3": 2.8e+19, "conduction_bottom_at": "Γ", "distance_to_the_next_conduction_band_eV": 0.42, "hole_mass_mₑ": 0.37, "hole_masses_by_direction_mₑ": {"along c": 0.18, "along a": 0.49, "along b": 1.7}, "hole_density_of_states_mass_mₑ": 0.79, "effective_density_of_valence_states_at_300_K_per_cm3": 1.8e+19, "valence_top_at": "near k = (0.22, 0, 0)", "distance_to_the_next_valence_band_eV": 0.74}, "structure": {"cell": {"a": 4.033, "b": 16.013, "c": 10.793}, "sites": [["Cs", "4c", 0, 0.2655, 0.25], ["Al", "4c", 0, 0.5461, 0.25], ["Ge", "4a", 0, 0, 0], ["Se", "4c", 0, 0.9542, 0.25], ["Se", "8f", 0, 0.3814, 0.5614]], "relaxed_in": "r²SCAN+rVV10", "starting_structure": "a calculated one from the Open Quantum Materials Database"}, "ground_state": {"method": "r²SCAN+rVV10", "program": "dft", "energy_above_hull_meV_per_atom": 96, "magnetic_order": "none"}, "notes_on_the_results": {"notes": ["The remaining notes are on the crystal's structure and ground state.", "At its size, the gap in r²SCAN+rVV10 is typically 20 to 40% too narrow, by our tests, and can be under half the real one."]}, "run_times": {"this_property": ["r²SCAN+rVV10 single point with band energies, 6 runs (12 atoms, 81 k-points): from 7 s (bands at 34 k-points) to 30 s (bands at 320 k-points) on 16 vCPUs (Intel Xeon), summing to 1.8 min.", "r²SCAN+rVV10 single point with band energies (12 atoms, 81 k-points, bands at 1 k-point): 11 s on 4 vCPUs (Intel Xeon).", "BoltzTraP2, band interpolation and Boltzmann transport (12 atoms, 3 bands, 680 irreducible k-points): 10 s on 4 vCPUs (AMD EPYC).", "Together these used 30 vCPU-minutes."]}}